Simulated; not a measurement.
{"formula": "AuSnSe2", "space_group": "R-3m", "property": "Mössbauer parameters", "of": {"nucleus": "119Sn"}, "method": {"name": "r²SCAN", "program": "dft", "known_error": "In our tests its isomer shifts missed 27 measured ones by 0.12 mm/s on average, and its splittings were typically a quarter off, and too large for tin(II)."}, "notes": ["The parameters are for atoms at rest. Velocities are for the γ ray of 23.87 keV. The splitting has the sign of eQVzz, for the excited level's tabulated quadrupole moment Q of −132 mb (Stone, IAEA, INDC(NDS)-0833, 2021).", "The isomer shift is against CaSnO₃ or SnO₂, from the density at the nucleus by a straight line that is fitted to the measured shifts of 27 sites. How well it ranks similar crystals hasn't been tested.", "Spin–orbit coupling is left out, which can move the gradients at and beside Au and Sn. In our tests it moved some heavy elements' by next to nothing, and Bi's in Bi₂Se₃ by over half."], "structure": {"cell": {"a": 4.046, "c": 19.257}, "sites": [["Au", "3a", 0, 0, 0], ["Sn", "3b", 0, 0, 0.5], ["Se", "6c", 0, 0, 0.2539]], "relaxed_in": "r²SCAN", "starting_structure": "a calculated one from the Alexandria database"}, "values": {"sites": {"Sn": {"isomer_shift_mm_per_s": 2.85, "quadrupole_splitting_mm_per_s": -0.03, "Vzz_1e21_V_per_m2": 0.31, "asymmetry": 0, "Vzz_axis": "along c"}}}, "ground_state": {"method": "r²SCAN", "program": "dft", "energy_above_hull_meV_per_atom": 125, "magnetic_order": "none"}, "notes_on_the_results": {"notes": ["By Löwdin's projections, Sn's valence shell holds 1.68 s and 1.91 p electrons, of which the p orbital along the axis of Vzz holds 0.64 electrons, and the two across it 0.64 each on average. These counts move charge from anions to cations, so they compare only between sites with like neighbours, and to about 0.03 electron. In our tests an imbalance of under 0.2 electron followed the gradient poorly. In a few test crystals an s electron was worth about +3.6 mm/s of shift, and a p electron −0.4."]}, "run_times": {"this_property": ["r²SCAN single point with electric field gradients, 2 runs (4 atoms): 9 s (5,324 k-points) and 18 s (10,976 k-points) on 16 vCPUs (AMD EPYC).", "r²SCAN single point (4 atoms, 2,560 k-points): 21 s on 4 vCPUs (AMD EPYC).", "Together these used 8.6 vCPU-minutes."]}}